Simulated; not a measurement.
{"formula": "CrPd14Sn", "space_group": "P4/mmm", "property": "electric field gradients and quadrupole couplings", "method": {"name": "r²SCAN", "program": "our DFT code", "known_error": "In our tests on 74 crystals, none a known magnet or with a U, 83 quadrupole couplings lay typically 10% from the measured ones, but small ones can be far off, and in four salts with nearly degenerate d orbitals Fe's Mössbauer splittings were mostly 1.6 to 3 times too large."}, "notes": ["The gradients are for atoms at rest. Vzz is the tensor's principal value of largest size. A coupling is the size of eQVzz/h, for the isotope's tabulated quadrupole moment Q (Stone, IAEA, INDC(NDS)-0833, 2021). A site's number counts its element's sites in the structure's order.", "Spin–orbit coupling is left out, which can move the gradients at and beside Sn. In our tests it moved some heavy elements' by next to nothing, and Bi's in Bi₂Se₃ by over half.", "The gradients are those of the magnetic state, whose order, uneven filling of the orbitals or slight distortion can give a site a gradient or an asymmetry that the structure's symmetry forbids. Where it makes a site's atoms differ, the largest is given. An NQR line leaves out the hyperfine field of that order, which would split it.", "The remaining notes are on the crystal's structure and ground state.", "r²SCAN puts the magnetic metals Cr, Fe and Co too low in energy beside many of their compounds, so one that has been made can seem unstable, most of all where that element is among its competing phases.", "r²SCAN can give a metal moments that are too large, or that the real one lacks, and can choose the wrong order."], "caution": "Some of these results are doubtful; see the notes after them.", "values": {"sites": {"Cr": {"Vzz_1e21_V_per_m2": 1.11, "asymmetry": 0.0, "Vzz_axis": "along c", "isotope": "53Cr", "quadrupole_coupling_size_MHz": 4.01, "highest_NQR_line_MHz": 2.01}, "Pd1": {"Vzz_1e21_V_per_m2": -2.25, "asymmetry": 0.0, "isotope": "105Pd", "quadrupole_coupling_size_MHz": 35.9, "highest_NQR_line_MHz": 10.8}, "Pd2": {"Vzz_1e21_V_per_m2": -3.86, "asymmetry": 0.0, "isotope": "105Pd", "quadrupole_coupling_size_MHz": 61.6, "highest_NQR_line_MHz": 18.5}, "Pd3": {"Vzz_1e21_V_per_m2": 0.83, "asymmetry": 0.54, "isotope": "105Pd", "quadrupole_coupling_size_MHz": 13.2, "highest_NQR_line_MHz": 3.77}, "Pd4": {"Vzz_1e21_V_per_m2": -3.9, "asymmetry": 0.09, "isotope": "105Pd", "quadrupole_coupling_size_MHz": 62.3, "highest_NQR_line_MHz": 18.7}, "Pd5": {"Vzz_1e21_V_per_m2": -1.71, "asymmetry": 0.76, "isotope": "105Pd", "quadrupole_coupling_size_MHz": 27.3, "highest_NQR_line_MHz": 7.52}, "Sn": {"Vzz_1e21_V_per_m2": -1.86, "asymmetry": 0.0}}}, "structure": {"cell": {"a": 5.569, "c": 7.81}, "sites": [["Cr", "1a", 0, 0, 0], ["Pd", "1b", 0, 0, 0.5], ["Pd", "1d", 0.5, 0.5, 0.5], ["Pd", "2e", 0, 0.5, 0.5], ["Pd", "2f", 0, 0.5, 0], ["Pd", "8r", 0.248, 0.248, 0.2482], ["Sn", "1c", 0.5, 0.5, 0]], "relaxed_in": "r²SCAN", "starting_structure": "a calculated one from the Alexandria database"}, "ground_state": {"method": "r²SCAN", "program": "our DFT code", "energy_above_hull_meV_per_atom": 16, "magnetic_order": "ferromagnetic", "kind_of_order_is_decided_in_this_method": false}, "notes_on_the_results": {"notes": ["At Cr, a coarser mesh of k-points changes the gradient by 11%.", "By Löwdin's projections, Cr's d orbitals hold 4.79 electrons, and dxy + dx²−y² − (dxz + dyz)/2 − dz² is +0.08, with z along the axis of Vzz. These counts move charge from anions to cations, so they compare only between sites with like neighbours, and to about 0.03 electron. A positive imbalance makes Vzz more positive, but uneven p orbitals, which aren't counted, often outweigh it.", "The gradient at Pd1, Pd2, Pd3, Pd4 and Pd5 is what is left of large parts that cancel. In our repeats of gradients over 0.3 × 10²¹ V/m² that passed our other checks, our DFT code's and VASP's sizes differed by over a quarter at 3 of 36 sites of Pd and 12 of 55 of Pt.", "At Pd1, Pd2, Pd3, Pd4, Pd5 and Sn, a coarser mesh of k-points may change the gradient by up to a quarter, or by 0.04 × 10²¹ V/m² where it is small.", "The remaining notes are on the crystal's structure and ground state.", "The magnetic order is undecided, since the lowest states are too close to rank with confidence."]}, "run_times": {"this_property": ["Our DFT code, r²SCAN single point with electric field gradients, 2 runs (16 atoms, spin-polarised): 59 s (768 k-points) and 70 s (392 k-points) on 16 vCPUs.", "Our DFT code, r²SCAN single point (16 atoms, 864 k-points, spin-polarised): 1.9 min on 16 vCPUs (Intel Xeon).", "Together these used 64 vCPU-minutes."]}}